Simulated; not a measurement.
{"formula": "La2TcO6", "space_group": "P2_1/c", "property": "effective masses", "method": {"name": "r²SCAN without spin–orbit coupling or phonons, as the bare bands' conductivity masses, averaged over each edge's carriers at 300 K", "program": "The DFT code and BoltzTraP2 26.3.1", "known_error": "We have no test on magnets or on bands as narrow as its holes', whose masses depend strongly on the functional, and whose real carriers often hop as small polarons."}, "notes": ["A carrier's mass is the harmonic mean over directions.", "The distance to the next band is the least at one k-point, among the states within 0.1 eV of the edge.", "A density-of-states mass is that of one band with both spins which would hold as many carriers.", "The moments are held in their order, which a real crystal may have lost at 300 K. Another order, even of nearly the same energy, can halve or double a heavy mass.", "Coordinates of k are in the reciprocal axes of the conventional cell.", "The remaining notes are on the crystal's structure and ground state.", "r²SCAN can choose the wrong magnetic order, or give one to a crystal that really has none."], "caution": "Some of these results are doubtful; see the notes after them.", "values": {"electron_mass_mₑ": 2.1, "electron_masses_by_direction_mₑ": {"along b": 1.6, "at 8° from [10−1]": 2.3, "at 23° from [101]": 3.1}, "electron_density_of_states_mass_mₑ": 1.3, "effective_density_of_conduction_states_at_300_K_per_cm3": 3.6e+19, "conduction_bottom_at": "Γ", "distance_to_the_next_conduction_band_of_its_spin_eV": 0.1, "distance_to_the_conduction_bottom_of_the_other_spin_eV": 0.36, "hole_mass_mₑ": 5.4, "hole_masses_by_direction_mₑ": {"at 6° from [10−1]": 3.7, "along b": 6.8, "at 25° from [101]": 7.2}, "hole_density_of_states_mass_mₑ": 4.4, "effective_density_of_valence_states_at_300_K_per_cm3": 2.3e+20, "valence_top_at": "zone-boundary point k = (0.5, 0, 0)", "distance_to_the_next_valence_band_of_its_spin_eV": 0.0, "distance_to_the_valence_top_of_the_other_spin_eV": 1.68}, "structure": {"cell": {"a": 5.532, "b": 6.254, "c": 9.039, "beta": 121.75}, "sites": [["La", "4e", 0.2838, 0.0937, 0.7529], ["Tc", "2a", 0, 0, 0], ["O", "4e", 0.1063, 0.0513, 0.2374], ["O", "4e", 0.1914, 0.739, 0.0648], ["O", "4e", 0.3464, 0.1464, 0.0513]], "relaxed_in": "r²SCAN", "starting_structure": "a calculated one from the Alexandria database"}, "ground_state": {"method": "r²SCAN", "program": "dft", "energy_above_hull_meV_per_atom": 42, "magnetic_order": "ferromagnetic", "kind_of_order_is_decided_in_this_method": false}, "notes_on_the_results": {"notes": ["The gap of these bands, 0.11 eV, is well under HSE06's, 1.36, but HSE06 can overstate the gaps of such compounds, so either may be the nearer.", "The real crystal may be a metal, without these band edges.", "The remaining notes are on the crystal's structure and ground state.", "The magnetic order is undecided, since the lowest states are too close to rank with confidence.", "The gap depends on the order: in r²SCAN and on the same k-points, another state, with opposed spins and no net moment, has a gap that is 0.22 eV wider.", "Without a U, the gap in r²SCAN of a compound with moments on an open d shell can be several times too narrow."]}, "run_times": {"this_property": ["r²SCAN single point with band energies, 6 runs (18 atoms, 144 k-points, spin-polarised): from 30 s (bands at 1 k-point) to 89 s (bands at 320 k-points) on 16 vCPUs, summing to 5.1 min.", "BoltzTraP2, band interpolation and Boltzmann transport (18 atoms, 7 bands, 427 irreducible k-points): 5 s on 4 vCPUs (Intel Xeon).", "Together these used 82 vCPU-minutes."]}}